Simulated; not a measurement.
{"formula": "La7Y3", "space_group": "Immm", "property": "magnetic ground state among collinear orders", "method": {"name": "r²SCAN", "program": "dft", "known_error": "On metals with no moment on V to Ni or in an f shell in our tests, it told rightly whether a magnet has a net moment or is an antiferromagnet in 4 of 7, gave moments to 7 of 18 that have no magnetic order, and made weak magnets' moments several times too large. Its competing phases and elements may have used any of our builds. Put on one zero, their energies agreed within 0.13 meV per atom in nine of ten, but about one magnetic run in fifty ended in another state."}, "notes": ["The moments are spins alone, and a site's is that within a sphere whose radius is about 0.4 of its atom's shortest bond.", "A label such as La2 counts that element's sites, in the structure's order.", "r²SCAN can give a metal moments that are too large, or that the real one lacks, and can choose the wrong order."], "caution": "Some of these results are doubtful; see the notes after them.", "values": {"magnetic_order": "antiferromagnetic", "kind_of_order_is_decided_in_this_method": true, "net_moment_μB_per_formula_unit": 0.0, "list_of_orders": [{"order": "the ground state's order (spins opposed in all of the La2–Y1 pairs at 3.52 Å and none of the Y1–Y1 pairs at 5.71 Å)", "energy_meV_per_magnetic_atom": -24}, {"order": "spins opposed in all of the Y1–Y1 pairs at 5.71 Å (0.1 μB on La)", "energy_meV_per_magnetic_atom": -23}, {"order": "another order (0.1 μB on Y)", "energy_meV_per_magnetic_atom": -11.5}, {"order": "parallel spins", "energy_meV_per_magnetic_atom": 0}]}, "structure": {"cell": {"a": 5.687, "b": 7.34, "c": 17.719}, "sites": [["La", "2a", 0, 0, 0], ["La", "4j", 0.5, 0, 0.3008], ["La", "8l", 0, 0.2448, 0.3947], ["Y", "2d", 0.5, 0, 0.5], ["Y", "4i", 0, 0, 0.1996]], "relaxed_in": "r²SCAN", "starting_structure": "a calculated one from the Alexandria database"}, "ground_state": {"method": "r²SCAN", "program": "dft", "energy_above_hull_meV_per_atom": 57}, "notes_on_the_results": {"notes": ["By their coarse meshes of k-points, the list's energies can be several meV off.", "The crystal's relaxation began in space group C2/m with 10 atoms in the primitive cell, and ended within 0.03 Å of the higher symmetry of space group Immm.", "Spins are opposed in all of the La2–Y1 pairs at 3.53 Å and in none of the La3–Y1 pairs at 3.85 Å.", "This is the lowest state found from 14 collinear starts. The list's distances and energies, per magnetic atom, are from rougher runs with fewer k-points, on the structure relaxed from parallel spins. With the two compared states relaxed and with the full k-points, this state lies 30 meV per magnetic atom below parallel spins. The list leaves out the state without moments, which lies at +1.0. The atoms that count as magnetic here are 2/7 of the La and 1/3 of the Y.", "In its magnetic order, a distortion shifts atoms by up to 0.05 Å, which is averaged out in the structure that is given."]}}